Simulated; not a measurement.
{"formula": "BaLaNi2As2", "space_group": "P-3m1", "property": "plasma frequency and Fermi velocity", "method": {"name": "r²SCAN", "program": "The DFT code and BoltzTraP2 26.3.1", "known_error": "In our tests on 28 metals, its plasma frequencies missed the measured ones by 13% in the median and were mostly too high, most of all in the magnets Fe and FeSn, at 1.7 and 2.6 times the measured."}, "notes": ["BoltzTraP2 interpolated the bands from 1328 irreducible k-points. The sums over the Fermi surface are at 300 K, without spin–orbit coupling. The plasma frequency is Drude's, unscreened. All electrons are taken to have one mean free path λ, which isn't calculated. Correlations that make electrons heavier are left out."], "structure": {"cell": {"a": 4.148, "c": 8.948}, "sites": [["Ba", "1a", 0, 0, 0], ["La", "1b", 0, 0, 0.5], ["Ni", "2d", "1/3", "2/3", 0.2726], ["As", "2d", "1/3", "2/3", 0.7322]], "relaxed_in": "r²SCAN", "starting_structure": "a calculated one from the Alexandria database"}, "values": {"plasma_frequency_eV": 3.16, "rms_fermi_velocity_1e5_m_per_s": 5.04, "resistivity_times_mean_free_path_1e-16_ohm_m2": 25.5, "lowest_plasma_frequency_eV": 0.76, "highest_plasma_frequency_eV": 3.83, "resistivity_times_mean_free_path_along_best_axis_1e-16_ohm_m2": 17.4, "resistivity_times_mean_free_path_along_worst_axis_1e-16_ohm_m2": 371}, "ground_state": {"method": "r²SCAN", "program": "dft", "energy_above_hull_meV_per_atom": 44, "magnetic_order": "none"}, "notes_on_the_results": {"notes": ["The plasma frequency is 3.83 eV in the ab plane and 0.76 along c, with a root mean square of 3.16. On their own k-mesh, these sums have 0.33 states per eV and atom at the Fermi level.", "The resistivity times λ is 17.4 × 10⁻¹⁶ Ω m² in the ab plane and 371 along c, with a harmonic mean of 25.5."]}, "run_times": {"this_property": ["r²SCAN single point with band energies, 2 runs (6 atoms, 450 k-points): 19 s (bands at 69 k-points) and 36 s (bands at 198 k-points) on 4 vCPUs (AMD EPYC).", "r²SCAN single point with band energies, 5 runs (6 atoms, 450 k-points): from 10 s (bands at 320 k-points) to 20 s (bands at 1,328 k-points) on 16 vCPUs (AMD EPYC), summing to 69 s.", "BoltzTraP2, band interpolation and Boltzmann transport, 4 runs (6 atoms, 5 bands): from 4 s (69 irreducible k-points) to 11 s (1,328 irreducible k-points) on 4 vCPUs (AMD EPYC), summing to 24 s.", "Together these used 24 vCPU-minutes."]}}